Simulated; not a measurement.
{"formula": "C12H10CoN8", "space_group": "P-1", "property": "band gap and magnetic moments under pressure", "method": {"name": "r²SCAN+rVV10, from cells of slightly less and more volume with the shape and atoms relaxed, at 0 K", "program": "dft", "known_error": "In our tests of r²SCAN on nine mostly stiff crystals without moments, the gap's dE/d ln V was on average 1.0 eV from the measured one and its dE/dP 7 meV per GPa, though a soft crystal's error per GPa can be many times that, and those tests say nothing of a magnet's slopes."}, "notes": ["Its molecules, chains or layers are only weakly bound to one another, so the modulus, and any slope per GPa, is rough.", "The remaining notes are on the crystal's structure and ground state.", "r²SCAN makes azides too stable beside N₂. So an azide can seem stable though the real one would release energy by giving off N₂.", "Without a U, the gap in r²SCAN+rVV10 of a compound with moments on an open d shell can be several times too narrow.", "r²SCAN+rVV10 can choose the wrong magnetic order, or give one to a crystal that really has none."], "caution": "Some of these results are doubtful; see the notes after them.", "values": {"gap_slope_with_pressure_meV_per_GPa": -23.7, "gap_slope_with_log_volume_eV": 0.35, "least_direct_gap_slope_with_log_volume_eV": 0.27, "log_moment_slope_with_log_volume": -0.01, "hydrostatic_bulk_modulus_GPa": 14.6}, "structure": {"cell": {"a": 8.167, "b": 8.239, "c": 10.08, "alpha": 87.01, "beta": 68.85, "gamma": 77.9}, "sites": [["Co", "2i", 0.1903, 0.4844, 0.0243], ["C", "2i", 0.0092, 0.931, 0.6982], ["C", "2i", 0.0126, 0.3892, 0.3245], ["C", "2i", 0.0979, 0.1485, 0.1872], ["C", "2i", 0.094, 0.6824, 0.5574], ["C", "2i", 0.1081, 0.8454, 0.5707], ["C", "2i", 0.1982, 0.9133, 0.0121], ["C", "2i", 0.2131, 0.06, 0.0545], ["C", "2i", 0.3182, 0.8257, 0.8799], ["C", "2i", 0.3933, 0.598, 0.7297], ["C", "2i", 0.4466, 0.8997, 0.7768], ["C", "2i", 0.4534, 0.1797, 0.353], ["C", "2i", 0.4837, 0.3327, 0.3786], ["N", "2i", 0.0781, 0.3791, 0.9033], ["N", "2i", 0.1041, 0.3103, 0.1984], ["N", "2i", 0.1566, 0.3003, 0.7942], ["N", "2i", 0.2312, 0.2255, 0.6884], ["N", "2i", 0.271, 0.6038, 0.1601], ["N", "2i", 0.2978, 0.6711, 0.8578], ["N", "2i", 0.4151, 0.6343, 0.1181], ["N", "2i", 0.4431, 0.3315, 0.922], ["H", "2i", 0.0121, 0.0602, 0.7091], ["H", "2i", 0.0256, 0.5164, 0.3298], ["H", "2i", 0.0902, 0.8533, 0.0749], ["H", "2i", 0.1649, 0.6119, 0.4583], ["H", "2i", 0.1921, 0.9058, 0.4818], ["H", "2i", 0.319, 0.1212, 0.9895], ["H", "2i", 0.3557, 0.1237, 0.4351], ["H", "2i", 0.3722, 0.4759, 0.715], ["H", "2i", 0.4118, 0.3969, 0.4805], ["H", "2i", 0.4632, 0.0215, 0.7979]], "relaxed_in": "r²SCAN+rVV10", "starting_structure": "a measured one from the Crystallography Open Database"}, "ground_state": {"method": "r²SCAN+rVV10", "program": "dft", "energy_above_hull_meV_per_atom": 303, "band_gap_eV": 1.34, "magnetic_order": "antiferromagnetic"}, "notes_on_the_results": {"notes": ["With 2% less and more volume (steps of 0.02 in ln V), and the shape and atoms relaxed, in the same magnetic order, the pressure changes by +0.32 and −0.26 GPa, which is a bulk modulus of 14.6 GPa. Each 1% of volume changes a by 0.24%, b by 0.17% and c by 0.59%, and the angles too.", "The r²SCAN+rVV10 gap changes by −8 meV when squeezed and by +6 meV when stretched, so dE/d ln V is 0.35 eV and dE/dP is −23.7 meV per GPa.", "The least direct gap changes by −7 meV when squeezed and by +4 meV when stretched, so its dE/d ln V is 0.27 eV and its dE/dP is −18.7 meV per GPa.", "The integral of the spin density's size, which is 0.10 μB per atom, changes by +0.02% when squeezed and by −0.02% when stretched, so d ln m/d ln V is −0.01.", "A slope of under 1 eV in the volume is within the method's error, so even its sign is unsure."]}, "run_times": {"this_property": ["r²SCAN+rVV10 relaxation in a fixed cell, 11 runs (124 atoms, 36 k-points, spin-polarised): from 3.3 min (1 step) to 16 min (8 steps) on 16 vCPUs, summing to 1.8 h.", "r²SCAN+rVV10 single point with band energies, 3 runs (124 atoms, 36 k-points, spin-polarised): from 3.0 min (bands at 40 k-points) to 3.4 min (bands at 34 k-points) on 16 vCPUs (AMD EPYC), summing to 9.5 min.", "Together these used 31 vCPU-hours."]}}